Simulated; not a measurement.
{"material": "amorphous In₀.₇Ca₀.₃O₁.₃₅ on 4H-SiC", "family": "amorphous insulators on GaN and silicon carbide", "design": {"channel": "4H-SiC", "host": "In", "guest": "Ca", "share": 0.3, "nitrogen": 0}, "what": "one periodic stack of amorphous In₀.₇Ca₀.₃O₁.₃₅ and 4H-SiC(0001), with two interfaces", "formula": "Ca14In32C120H24O74Si120", "method": "Quenched from the melt with the learned potential PET-MAD, and partly relaxed in r²SCAN with the channel's inner planes held. The barriers use this stack's line-up, HSE06 edges for the channel, and dielectric-dependent PBE0 edges for the vibrating glass. The channel is two mirrored halves, whose backs are capped with hydrogen and face each other across a gap.", "check_against_measurements": {"summary": "Barriers for holes were compared with 18 photoemission values from three groups, mostly of simple oxides on GaN. A change of insulator within one group's values was 0.63 eV off, against 1.03 eV for predicting no change, but among the metal oxides alone it was hardly better than predicting no change. Barriers for electrons failed the same check (1.6 eV off, no better than no change), and oxynitrides, the interface's own dipole and the other properties are unchecked.", "properties": {"barrier for holes": {"bar": "missed, with an error in a change of 0.63 eV, where 0.5 was allowed and predicting no change gives 1.03", "least_change_taken_as_resolved": "0.65 eV"}}, "failed": {"barrier for electrons": "an error in a change of 1.63 eV, against a bar of 0.50 and 1.60 for predicting no change"}}, "known_limit": "Against 12 measured cases on GaN and SiC, ten of this method's conduction edges were within about 0.8 eV, as often high as low. MgO's was about 3 eV too low, and that of an oxide of Al and Ti 1.5 eV too high. So a change in the barrier for electrons between insulators was no better than predicting none.", "caveats": ["By our own rule, a cell is partly crystallised if its cations' strongest Bragg peak is over half a perfect crystal's. Glassy ones have 0.15 to 0.4 of it, and some lie between.", "The hybrid's gaps of these glasses can miss those of real films by about 2 eV either way. Silica's is 9.9 eV against a measured 8.9 (Afanas'ev and Stesmans, 2000), and MgO's barriers on GaN are 2.3 eV for holes and 0.1 for electrons, against a measured 1.2 and 2.8 (Supardan and colleagues, 2019)."], "quench_ps": 13.8, "partly_crystallised": false, "strongest_bragg_peak_of_the_cations": 0.296, "barriers_ev": {"electrons": null, "holes": null}, "r2scan_gap_at_one_k_point_ev": 0.011, "largest_force_left_ev_angstrom": 0.068, "structure_from_learned_potential": {"lattice_angstrom": [[9.228, 5.328, 0.0], [-9.228, 5.328, 0.0], [0.0, 0.0, 47.534]], "sites_fractional": [["Si", 0.9972, 0.499, 0.5766], ["Si", 0.1677, 0.8343, 0.5777], ["Si", 0.0024, 0.0035, 0.5784], ["Si", 0.1673, 0.3348, 0.576], ["Si", 0.3296, 0.6642, 0.5766], ["Si", 0.3362, 0.1667, 0.5769], ["Si", 0.498, 0.5026, 0.577], ["Si", 0.6692, 0.8368, 0.5758], ["Si", 0.5041, 0.0007, 0.5767], ["Si", 0.6634, 0.3353, 0.5775], ["Si", 0.8326, 0.6696, 0.5772], ["Si", 0.8364, 0.1694, 0.5782], ["C", 0.1651, 0.6669, 0.5635], ["C", 0.3348, 0.999, 0.5635], ["C", 0.1682, 0.1671, 0.5637], ["C", 0.3332, 0.5016, 0.5626], ["C", 0.499, 0.8314, 0.5634], ["C", 0.4989, 0.3361, 0.5633], ["C", 0.6669, 0.6681, 0.5632], ["C", 0.8361, 0.0024, 0.5635], ["C", 0.6683, 0.1696, 0.5637], ["C", 0.8321, 0.502, 0.5638], ["C", 0.0012, 0.8354, 0.5642], ["C", 0.0009, 0.3354, 0.563], ["Si", 0.1663, 0.6667, 0.5239], ["Si", 0.3334, 0.9997, 0.524], ["Si", 0.1666, 0.1663, 0.5241], ["Si", 0.3334, 0.5003, 0.5236], ["Si", 0.4996, 0.8328, 0.5238], ["Si", 0.4997, 0.3338, 0.5239], ["Si", 0.6668, 0.6667, 0.5238], ["Si", 0.8342, 0.0007, 0.5241], ["Si", 0.6671, 0.1674, 0.5242], ["Si", 0.833, 0.5002, 0.5241], ["Si", 0.0002, 0.8338, 0.5243], ["Si", 0.9998, 0.3336, 0.5238], ["C", 0.1667, 0.5, 0.5104], ["C", 0.3333, 0.8333, 0.5104], ["C", 0.1667, 1.0, 0.5104], ["C", 0.3333, 0.3333, 0.5104], ["C", 0.5, 0.6667, 0.5104], ["C", 0.5, 0.1667, 0.5104], ["C", 0.6667, 0.5, 0.5104], ["C", 0.8333, 0.8333, 0.5104], ["C", 0.6667, 1.0, 0.5104], ["C", 0.8333, 0.3333, 0.5104], ["C", 0.0, 0.6667, 0.5104], ["C", 0.0, 0.1667, 0.5104], ["Si", 0.1667, 0.5, 0.4706], ["Si", 0.3333, 0.8333, 0.4706], ["Si", 0.1667, 1.0, 0.4706], ["Si", 0.3333, 0.3333, 0.4706], ["Si", 0.5, 0.6667, 0.4706], ["Si", 0.5, 0.1667, 0.4706], ["Si", 0.6667, 0.5, 0.4706], ["Si", 0.8333, 0.8333, 0.4706], ["Si", 0.6667, 1.0, 0.4706], ["Si", 0.8333, 0.3333, 0.4706], ["Si", 0.0, 0.6667, 0.4706], ["Si", 0.0, 0.1667, 0.4706], ["C", 0.1667, 0.6667, 0.4573], ["C", 0.3333, 0.0, 0.4573], ["C", 0.1667, 0.1667, 0.4573], ["C", 0.3333, 0.5, 0.4573], ["C", 0.5, 0.8333, 0.4573], ["C", 0.5, 0.3333, 0.4573], ["C", 0.6667, 0.6667, 0.4573], ["C", 0.8333, 0.0, 0.4573], ["C", 0.6667, 0.1667, 0.4573], ["C", 0.8333, 0.5, 0.4573], ["C", 0.0, 0.8333, 0.4573], ["C", 0.0, 0.3333, 0.4573], ["Si", 0.1667, 0.6667, 0.4176], ["Si", 0.3333, 0.0, 0.4176], ["Si", 0.1667, 0.1667, 0.4176], ["Si", 0.3333, 0.5, 0.4176], ["Si", 0.5, 0.8333, 0.4176], ["Si", 0.5, 0.3333, 0.4176], ["Si", 0.6667, 0.6667, 0.4176], ["Si", 0.8333, 0.0, 0.4176], ["Si", 0.6667, 0.1667, 0.4176], ["Si", 0.8333, 0.5, 0.4176], ["Si", 0.0, 0.8333, 0.4176], ["Si", 0.0, 0.3333, 0.4176], ["C", 1.0, 0.5, 0.4045], ["C", 0.1667, 0.8333, 0.4045], ["C", 0.0, 0.0, 0.4045], ["C", 0.1667, 0.3333, 0.4045], ["C", 0.3333, 0.6667, 0.4045], ["C", 0.3333, 0.1667, 0.4045], ["C", 0.5, 0.5, 0.4045], ["C", 0.6667, 0.8333, 0.4045], ["C", 0.5, 1.0, 0.4045], ["C", 0.6667, 0.3333, 0.4045], ["C", 0.8333, 0.6667, 0.4045], ["C", 0.8333, 0.1667, 0.4045], ["Si", 1.0, 0.5, 0.3646], ["Si", 0.1667, 0.8333, 0.3646], ["Si", 0.0, 0.0, 0.3646], ["Si", 0.1667, 0.3333, 0.3646], ["Si", 0.3333, 0.6667, 0.3646], ["Si", 0.3333, 0.1667, 0.3646], ["Si", 0.5, 0.5, 0.3646], ["Si", 0.6667, 0.8333, 0.3646], ["Si", 0.5, 1.0, 0.3646], ["Si", 0.6667, 0.3333, 0.3646], ["Si", 0.8333, 0.6667, 0.3646], ["Si", 0.8333, 0.1667, 0.3646], ["C", 0.1667, 0.6667, 0.3514], ["C", 0.3333, 0.0, 0.3514], ["C", 0.1667, 0.1667, 0.3514], ["C", 0.3333, 0.5, 0.3514], ["C", 0.5, 0.8333, 0.3514], ["C", 0.5, 0.3333, 0.3514], ["C", 0.6667, 0.6667, 0.3514], ["C", 0.8333, 0.0, 0.3514], ["C", 0.6667, 0.1667, 0.3514], ["C", 0.8333, 0.5, 0.3514], ["C", 0.0, 0.8333, 0.3514], ["C", 0.0, 0.3333, 0.3514], ["H", 0.1667, 0.6667, 0.3289], ["H", 0.3333, 0.0, 0.3289], ["H", 0.1667, 0.1667, 0.3289], ["H", 0.3333, 0.5, 0.3289], ["H", 0.5, 0.8333, 0.3289], ["H", 0.5, 0.3333, 0.3289], ["H", 0.6667, 0.6667, 0.3289], ["H", 0.8333, 0.0, 0.3289], ["H", 0.6667, 0.1667, 0.3289], ["H", 0.8333, 0.5, 0.3289], ["H", 0.0, 0.8333, 0.3289], ["H", 0.0, 0.3333, 0.3289], ["Si", 0.0037, 0.5049, 0.9991], ["Si", 0.1668, 0.8359, 0.9983], ["Si", 0.0033, 0.003, 0.9992], ["Si", 0.1694, 0.3364, 0.999], ["Si", 0.3353, 0.6723, 0.9999], ["Si", 0.3343, 0.1691, 0.0001], ["Si", 0.5019, 0.4991, 0.9984], ["Si", 0.6678, 0.8338, 0.0006], ["Si", 0.4999, 0.0026, 0.9998], ["Si", 0.6703, 0.3364, 0.9987], ["Si", 0.8335, 0.6675, 0.999], ["Si", 0.8358, 0.1699, 0.9991], ["C", 0.1676, 0.6701, 0.0131], ["C", 0.333, 0.001, 0.013], ["C", 0.1679, 0.1698, 0.0133], ["C", 0.3349, 0.5028, 0.0126], ["C", 0.5021, 0.8369, 0.0136], ["C", 0.5027, 0.3341, 0.0131], ["C", 0.6675, 0.667, 0.0133], ["C", 0.8358, 0.003, 0.0129], ["C", 0.6689, 0.1689, 0.0129], ["C", 0.8362, 0.5023, 0.0127], ["C", 0.0005, 0.8351, 0.0127], ["C", 0.002, 0.3365, 0.0124], ["Si", 0.1665, 0.6673, 0.0525], ["Si", 0.333, 0.9999, 0.0525], ["Si", 0.1668, 0.1673, 0.0526], ["Si", 0.3337, 0.5003, 0.0523], ["Si", 0.5003, 0.8339, 0.0529], ["Si", 0.5007, 0.3336, 0.0525], ["Si", 0.6667, 0.6664, 0.0526], ["Si", 0.8339, 0.0006, 0.0525], ["Si", 0.667, 0.1671, 0.0525], ["Si", 0.8338, 0.5004, 0.0524], ["Si", 0.0001, 0.8336, 0.0523], ["Si", 0.0003, 0.3339, 0.0523], ["C", 0.1667, 0.5, 0.0661], ["C", 0.3333, 0.8333, 0.0661], ["C", 0.1667, 1.0, 0.0661], ["C", 0.3333, 0.3333, 0.0661], ["C", 0.5, 0.6667, 0.0661], ["C", 0.5, 0.1667, 0.0661], ["C", 0.6667, 0.5, 0.0661], ["C", 0.8333, 0.8333, 0.0661], ["C", 0.6667, 1.0, 0.0661], ["C", 0.8333, 0.3333, 0.0661], ["C", 0.0, 0.6667, 0.0661], ["C", 0.0, 0.1667, 0.0661], ["Si", 0.1667, 0.5, 0.1059], ["Si", 0.3333, 0.8333, 0.1059], ["Si", 0.1667, 1.0, 0.1059], ["Si", 0.3333, 0.3333, 0.1059], ["Si", 0.5, 0.6667, 0.1059], ["Si", 0.5, 0.1667, 0.1059], ["Si", 0.6667, 0.5, 0.1059], ["Si", 0.8333, 0.8333, 0.1059], ["Si", 0.6667, 1.0, 0.1059], ["Si", 0.8333, 0.3333, 0.1059], ["Si", 0.0, 0.6667, 0.1059], ["Si", 0.0, 0.1667, 0.1059], ["C", 0.1667, 0.6667, 0.1192], ["C", 0.3333, 0.0, 0.1192], ["C", 0.1667, 0.1667, 0.1192], ["C", 0.3333, 0.5, 0.1192], ["C", 0.5, 0.8333, 0.1192], ["C", 0.5, 0.3333, 0.1192], ["C", 0.6667, 0.6667, 0.1192], ["C", 0.8333, 0.0, 0.1192], ["C", 0.6667, 0.1667, 0.1192], ["C", 0.8333, 0.5, 0.1192], ["C", 0.0, 0.8333, 0.1192], ["C", 0.0, 0.3333, 0.1192], ["Si", 0.1667, 0.6667, 0.1589], ["Si", 0.3333, 0.0, 0.1589], ["Si", 0.1667, 0.1667, 0.1589], ["Si", 0.3333, 0.5, 0.1589], ["Si", 0.5, 0.8333, 0.1589], ["Si", 0.5, 0.3333, 0.1589], ["Si", 0.6667, 0.6667, 0.1589], ["Si", 0.8333, 0.0, 0.1589], ["Si", 0.6667, 0.1667, 0.1589], ["Si", 0.8333, 0.5, 0.1589], ["Si", 0.0, 0.8333, 0.1589], ["Si", 0.0, 0.3333, 0.1589], ["C", 1.0, 0.5, 0.172], ["C", 0.1667, 0.8333, 0.172], ["C", 0.0, 0.0, 0.172], ["C", 0.1667, 0.3333, 0.172], ["C", 0.3333, 0.6667, 0.172], ["C", 0.3333, 0.1667, 0.172], ["C", 0.5, 0.5, 0.172], ["C", 0.6667, 0.8333, 0.172], ["C", 0.5, 1.0, 0.172], ["C", 0.6667, 0.3333, 0.172], ["C", 0.8333, 0.6667, 0.172], ["C", 0.8333, 0.1667, 0.172], ["Si", 1.0, 0.5, 0.2119], ["Si", 0.1667, 0.8333, 0.2119], ["Si", 0.0, 0.0, 0.2119], ["Si", 0.1667, 0.3333, 0.2119], ["Si", 0.3333, 0.6667, 0.2119], ["Si", 0.3333, 0.1667, 0.2119], ["Si", 0.5, 0.5, 0.2119], ["Si", 0.6667, 0.8333, 0.2119], ["Si", 0.5, 1.0, 0.2119], ["Si", 0.6667, 0.3333, 0.2119], ["Si", 0.8333, 0.6667, 0.2119], ["Si", 0.8333, 0.1667, 0.2119], ["C", 0.1667, 0.6667, 0.2251], ["C", 0.3333, 0.0, 0.2251], ["C", 0.1667, 0.1667, 0.2251], ["C", 0.3333, 0.5, 0.2251], ["C", 0.5, 0.8333, 0.2251], ["C", 0.5, 0.3333, 0.2251], ["C", 0.6667, 0.6667, 0.2251], ["C", 0.8333, 0.0, 0.2251], ["C", 0.6667, 0.1667, 0.2251], ["C", 0.8333, 0.5, 0.2251], ["C", 0.0, 0.8333, 0.2251], ["C", 0.0, 0.3333, 0.2251], ["H", 0.1667, 0.6667, 0.2477], ["H", 0.3333, 0.0, 0.2477], ["H", 0.1667, 0.1667, 0.2477], ["H", 0.3333, 0.5, 0.2477], ["H", 0.5, 0.8333, 0.2477], ["H", 0.5, 0.3333, 0.2477], ["H", 0.6667, 0.6667, 0.2477], ["H", 0.8333, 0.0, 0.2477], ["H", 0.6667, 0.1667, 0.2477], ["H", 0.8333, 0.5, 0.2477], ["H", 0.0, 0.8333, 0.2477], ["H", 0.0, 0.3333, 0.2477], ["O", 0.1703, 0.8325, 0.6124], ["In", 0.136, 0.4678, 0.6374], ["O", 0.7231, 0.5218, 0.7167], ["O", 0.0688, 0.947, 0.8603], ["O", 0.1462, 0.3477, 0.6705], ["O", 0.8087, 0.4872, 0.6582], ["O", 0.6096, 0.0819, 0.7957], ["O", 0.8297, 0.6771, 0.6119], ["O", 0.2221, 0.1751, 0.7108], ["O", 0.6136, 0.3925, 0.793], ["O", 0.2074, 0.5567, 0.836], ["O", 0.6121, 0.0921, 0.907], ["O", 0.0491, 0.6079, 0.7216], ["Ca", 0.8498, 0.8425, 0.9348], ["In", 0.1663, 0.8005, 0.7545], ["In", 0.9947, 0.7132, 0.873], ["O", 0.2359, 0.5454, 0.9178], ["O", 0.5122, 0.9936, 0.6106], ["In", 0.4199, 0.1781, 0.6952], ["O", 0.6367, 0.6738, 0.6591], ["O", 0.1645, 0.3308, 0.9643], ["In", 0.1766, 0.165, 0.9388], ["O", 0.5135, 0.2185, 0.8565], ["O", 0.3425, 0.1597, 0.6107], ["In", 0.3642, 0.0005, 0.6356], ["In", 0.5956, 0.4464, 0.7513], ["In", 0.0035, 0.5043, 0.8191], ["In", 0.0787, 0.9063, 0.8175], ["In", 0.9901, 0.6744, 0.6389], ["O", 0.8444, 0.7727, 0.8073], ["O", 0.9346, 0.9363, 0.7232], ["Ca", 0.3107, 0.9976, 0.8714], ["Ca", 0.7471, 0.7429, 0.702], ["O", 0.5383, 0.1171, 0.6679], ["Ca", 0.7545, 0.2562, 0.642], ["O", 0.4482, 0.3512, 0.6691], ["O", 0.4017, 0.4424, 0.748], ["In", 0.2614, 0.7305, 0.6948], ["O", 0.8184, 0.2514, 0.6936], ["Ca", 0.2145, 0.2081, 0.6419], ["O", 0.0083, 0.008, 0.6128], ["In", 0.4526, 0.3591, 0.8789], ["O", 0.8389, 0.1732, 0.9642], ["Ca", 0.4695, 0.633, 0.9379], ["O", 0.0089, 0.0063, 0.965], ["O", 0.1933, 0.7618, 0.895], ["In", 0.871, 0.8695, 0.7649], ["In", 0.6336, 0.008, 0.687], ["O", 0.1645, 0.8356, 0.9641], ["In", 0.098, 0.9493, 0.6977], ["O", 0.0962, 0.9325, 0.7724], ["In", 0.7967, 0.5061, 0.9342], ["In", 0.8374, 0.8744, 0.6396], ["O", 0.0116, 0.5101, 0.9642], ["In", 0.2724, 0.6178, 0.877], ["O", 0.4947, 0.5147, 0.6112], ["O", 0.3166, 0.6522, 0.6114], ["O", 0.8041, 0.072, 0.8536], ["O", 0.8064, 0.986, 0.6729], ["Ca", 0.4946, 0.1874, 0.9351], ["In", 0.8579, 0.4594, 0.6993], ["O", 0.8398, 0.4987, 0.8467], ["O", 0.3731, 0.8382, 0.7652], ["In", 0.5109, 0.188, 0.8139], ["Ca", 0.6914, 0.9277, 0.8154], ["O", 0.2528, 0.9018, 0.7153], ["Ca", 0.3266, 0.7879, 0.8138], ["O", 0.8309, 0.6658, 0.9649], ["O", 0.3299, 0.1683, 0.9661], ["O", 0.9935, 0.5009, 0.6113], ["O", 0.3391, 0.6883, 0.9661], ["O", 0.202, 0.2829, 0.8047], ["In", 0.7189, 0.5646, 0.822], ["O", 0.3097, 0.0045, 0.8181], ["O", 0.3147, 0.6114, 0.7227], ["In", 0.1796, 0.6911, 0.9383], ["O", 0.093, 0.7275, 0.8332], ["In", 0.6625, 0.0037, 0.9425], ["O", 0.2476, 0.0349, 0.665], ["O", 0.1032, 0.615, 0.7799], ["O", 0.1733, 0.3388, 0.6098], ["O", 0.6109, 0.9367, 0.7282], ["In", 0.4964, 0.7142, 0.6363], ["Ca", 0.0581, 0.1572, 0.869], ["In", 0.1201, 0.4952, 0.747], ["O", 0.6483, 0.8409, 0.9136], ["O", 0.4705, 0.6819, 0.8001], ["Ca", 0.2257, 0.2086, 0.7597], ["O", 0.8811, 0.0366, 0.7881], ["Ca", 0.3353, 0.4228, 0.7005], ["O", 0.9469, 0.8034, 0.6681], ["In", 0.3494, 0.4781, 0.8242], ["O", 0.8469, 0.1773, 0.6114], ["O", 0.4424, 0.8214, 0.858], ["In", 0.9882, 0.2541, 0.7954], ["In", 0.0133, 0.3432, 0.9353], ["O", 0.0554, 0.2844, 0.7488], ["O", 0.0153, 0.1694, 0.9142], ["O", 0.9111, 0.4243, 0.9107], ["In", 0.5415, 0.0457, 0.754], ["O", 0.8789, 0.6918, 0.9075], ["O", 0.4439, 0.8178, 0.6681], ["In", 0.619, 0.4766, 0.6415], ["O", 0.6157, 0.3915, 0.9067], ["O", 0.5424, 0.5205, 0.8451], ["Ca", 0.9739, 0.1705, 0.7036], ["O", 0.5015, 0.0105, 0.9655], ["In", 0.6332, 0.9486, 0.8794], ["Ca", 0.7362, 0.3016, 0.8788], ["O", 0.6718, 0.842, 0.6103], ["O", 0.3029, 0.1621, 0.904], ["O", 0.5027, 0.4943, 0.965], ["O", 0.6553, 0.3423, 0.6113], ["O", 0.5037, 0.2074, 0.7376], ["O", 0.6781, 0.3385, 0.9647], ["O", 0.6727, 0.6995, 0.7505], ["In", 0.4736, 0.6918, 0.7561], ["O", 0.6679, 0.8345, 0.9664], ["O", 0.2817, 0.3976, 0.8687], ["O", 0.1194, 0.6195, 0.663]]}, "structure_after_r2scan": {"lattice_angstrom": [[9.228, 5.328, 0.0], [-9.228, 5.328, 0.0], [0.0, 0.0, 47.534]], "sites_fractional": [["Si", 0.998, 0.4974, 0.5768], ["Si", 0.1635, 0.8298, 0.577], ["Si", 0.0004, 0.001, 0.5787], ["Si", 0.1666, 0.3361, 0.5778], ["Si", 0.3299, 0.6672, 0.5767], ["Si", 0.335, 0.1648, 0.5769], ["Si", 0.4956, 0.4988, 0.5763], ["Si", 0.6652, 0.8341, 0.5767], ["Si", 0.5035, 0.0009, 0.5767], ["Si", 0.6628, 0.3355, 0.5765], ["Si", 0.831, 0.6675, 0.5767], ["Si", 0.8381, 0.1715, 0.5788], ["C", 0.1628, 0.6646, 0.5632], ["C", 0.3322, 0.9962, 0.5637], ["C", 0.1664, 0.1666, 0.5645], ["C", 0.3308, 0.5004, 0.5631], ["C", 0.4986, 0.8326, 0.5632], ["C", 0.4963, 0.3328, 0.5627], ["C", 0.664, 0.6658, 0.5634], ["C", 0.8331, 0.0009, 0.5645], ["C", 0.6685, 0.1686, 0.5639], ["C", 0.8318, 0.5006, 0.5635], ["C", 0.9985, 0.8336, 0.5638], ["C", 0.0001, 0.3333, 0.5633], ["Si", 0.1663, 0.6665, 0.5237], ["Si", 0.3333, 0.9993, 0.524], ["Si", 0.1668, 0.167, 0.5244], ["Si", 0.333, 0.5002, 0.5238], ["Si", 0.5002, 0.8335, 0.5238], ["Si", 0.4995, 0.3336, 0.5236], ["Si", 0.6665, 0.6668, 0.5238], ["Si", 0.8339, 0.0009, 0.5244], ["Si", 0.6679, 0.1674, 0.5242], ["Si", 0.8336, 0.5005, 0.5239], ["Si", 0.0002, 0.834, 0.5241], ["Si", 0.0004, 0.3336, 0.5239], ["C", 0.1667, 0.5, 0.5104], ["C", 0.3333, 0.8333, 0.5104], ["C", 0.1667, 1.0, 0.5104], ["C", 0.3333, 0.3333, 0.5104], ["C", 0.5, 0.6667, 0.5104], ["C", 0.5, 0.1667, 0.5104], ["C", 0.6667, 0.5, 0.5104], ["C", 0.8333, 0.8333, 0.5104], ["C", 0.6667, 1.0, 0.5104], ["C", 0.8333, 0.3333, 0.5104], ["C", 0.0, 0.6667, 0.5104], ["C", 0.0, 0.1667, 0.5104], ["Si", 0.1667, 0.5, 0.4706], ["Si", 0.3333, 0.8333, 0.4706], ["Si", 0.1667, 1.0, 0.4706], ["Si", 0.3333, 0.3333, 0.4706], ["Si", 0.5, 0.6667, 0.4706], ["Si", 0.5, 0.1667, 0.4706], ["Si", 0.6667, 0.5, 0.4706], ["Si", 0.8333, 0.8333, 0.4706], ["Si", 0.6667, 1.0, 0.4706], ["Si", 0.8333, 0.3333, 0.4706], ["Si", 0.0, 0.6667, 0.4706], ["Si", 0.0, 0.1667, 0.4706], ["C", 0.1667, 0.6667, 0.4573], ["C", 0.3333, 0.0, 0.4573], ["C", 0.1667, 0.1667, 0.4573], ["C", 0.3333, 0.5, 0.4573], ["C", 0.5, 0.8333, 0.4573], ["C", 0.5, 0.3333, 0.4573], ["C", 0.6667, 0.6667, 0.4573], ["C", 0.8333, 0.0, 0.4573], ["C", 0.6667, 0.1667, 0.4573], ["C", 0.8333, 0.5, 0.4573], ["C", 0.0, 0.8333, 0.4573], ["C", 0.0, 0.3333, 0.4573], ["Si", 0.1667, 0.6667, 0.4176], ["Si", 0.3333, 0.0, 0.4176], ["Si", 0.1667, 0.1667, 0.4176], ["Si", 0.3333, 0.5, 0.4176], ["Si", 0.5, 0.8333, 0.4176], ["Si", 0.5, 0.3333, 0.4176], ["Si", 0.6667, 0.6667, 0.4176], ["Si", 0.8333, 0.0, 0.4176], ["Si", 0.6667, 0.1667, 0.4176], ["Si", 0.8333, 0.5, 0.4176], ["Si", 0.0, 0.8333, 0.4176], ["Si", 0.0, 0.3333, 0.4176], ["C", 1.0, 0.5, 0.4045], ["C", 0.1667, 0.8333, 0.4045], ["C", 0.0, 0.0, 0.4045], ["C", 0.1667, 0.3333, 0.4045], ["C", 0.3333, 0.6667, 0.4045], ["C", 0.3333, 0.1667, 0.4045], ["C", 0.5, 0.5, 0.4045], ["C", 0.6667, 0.8333, 0.4045], ["C", 0.5, 1.0, 0.4045], ["C", 0.6667, 0.3333, 0.4045], ["C", 0.8333, 0.6667, 0.4045], ["C", 0.8333, 0.1667, 0.4045], ["Si", 1.0, 0.5, 0.3646], ["Si", 0.1667, 0.8333, 0.3646], ["Si", 0.0, 0.0, 0.3646], ["Si", 0.1667, 0.3333, 0.3646], ["Si", 0.3333, 0.6667, 0.3646], ["Si", 0.3333, 0.1667, 0.3646], ["Si", 0.5, 0.5, 0.3646], ["Si", 0.6667, 0.8333, 0.3646], ["Si", 0.5, 1.0, 0.3646], ["Si", 0.6667, 0.3333, 0.3646], ["Si", 0.8333, 0.6667, 0.3646], ["Si", 0.8333, 0.1667, 0.3646], ["C", 0.1667, 0.6667, 0.3514], ["C", 0.3333, 0.0, 0.3514], ["C", 0.1667, 0.1667, 0.3514], ["C", 0.3333, 0.5, 0.3514], ["C", 0.5, 0.8333, 0.3514], ["C", 0.5, 0.3333, 0.3514], ["C", 0.6667, 0.6667, 0.3514], ["C", 0.8333, 0.0, 0.3514], ["C", 0.6667, 0.1667, 0.3514], ["C", 0.8333, 0.5, 0.3514], ["C", 0.0, 0.8333, 0.3514], ["C", 0.0, 0.3333, 0.3514], ["H", 0.1667, 0.6667, 0.3289], ["H", 0.3333, 0.0, 0.3289], ["H", 0.1667, 0.1667, 0.3289], ["H", 0.3333, 0.5, 0.3289], ["H", 0.5, 0.8333, 0.3289], ["H", 0.5, 0.3333, 0.3289], ["H", 0.6667, 0.6667, 0.3289], ["H", 0.8333, 0.0, 0.3289], ["H", 0.6667, 0.1667, 0.3289], ["H", 0.8333, 0.5, 0.3289], ["H", 0.0, 0.8333, 0.3289], ["H", 0.0, 0.3333, 0.3289], ["Si", 0.0032, 0.5019, 0.9992], ["Si", 0.1676, 0.8348, 0.9984], ["Si", 0.0025, 0.0001, 0.9992], ["Si", 0.1688, 0.3335, 0.9985], ["Si", 0.3358, 0.6702, 0.9997], ["Si", 0.3341, 0.1677, 0.0], ["Si", 0.5033, 0.499, 0.9984], ["Si", 0.6681, 0.8318, 0.0006], ["Si", 0.5003, 0.0003, 0.9998], ["Si", 0.6691, 0.334, 0.9988], ["Si", 0.834, 0.6654, 0.9989], ["Si", 0.8354, 0.1679, 0.9992], ["C", 0.1671, 0.6673, 0.0131], ["C", 0.3329, 0.9992, 0.013], ["C", 0.1665, 0.167, 0.0132], ["C", 0.3337, 0.4997, 0.0123], ["C", 0.5013, 0.8338, 0.0136], ["C", 0.5014, 0.3319, 0.0132], ["C", 0.6673, 0.6648, 0.0133], ["C", 0.8346, 0.0003, 0.013], ["C", 0.6676, 0.1662, 0.013], ["C", 0.8348, 0.4991, 0.0127], ["C", 0.9996, 0.832, 0.0128], ["C", 0.0013, 0.3336, 0.0124], ["Si", 0.167, 0.6674, 0.0526], ["Si", 0.3335, 0.0001, 0.0525], ["Si", 0.1669, 0.1673, 0.0526], ["Si", 0.3339, 0.5002, 0.0522], ["Si", 0.5005, 0.8338, 0.0528], ["Si", 0.5009, 0.3337, 0.0525], ["Si", 0.6671, 0.6665, 0.0526], ["Si", 0.8341, 0.0006, 0.0526], ["Si", 0.6672, 0.1671, 0.0525], ["Si", 0.8339, 0.5003, 0.0524], ["Si", 0.0004, 0.8335, 0.0524], ["Si", 0.0007, 0.3338, 0.0524], ["C", 0.1667, 0.5, 0.0661], ["C", 0.3333, 0.8333, 0.0661], ["C", 0.1667, 1.0, 0.0661], ["C", 0.3333, 0.3333, 0.0661], ["C", 0.5, 0.6667, 0.0661], ["C", 0.5, 0.1667, 0.0661], ["C", 0.6667, 0.5, 0.0661], ["C", 0.8333, 0.8333, 0.0661], ["C", 0.6667, 1.0, 0.0661], ["C", 0.8333, 0.3333, 0.0661], ["C", 0.0, 0.6667, 0.0661], ["C", 0.0, 0.1667, 0.0661], ["Si", 0.1667, 0.5, 0.1059], ["Si", 0.3333, 0.8333, 0.1059], ["Si", 0.1667, 1.0, 0.1059], ["Si", 0.3333, 0.3333, 0.1059], ["Si", 0.5, 0.6667, 0.1059], ["Si", 0.5, 0.1667, 0.1059], ["Si", 0.6667, 0.5, 0.1059], ["Si", 0.8333, 0.8333, 0.1059], ["Si", 0.6667, 1.0, 0.1059], ["Si", 0.8333, 0.3333, 0.1059], ["Si", 0.0, 0.6667, 0.1059], ["Si", 0.0, 0.1667, 0.1059], ["C", 0.1667, 0.6667, 0.1192], ["C", 0.3333, 0.0, 0.1192], ["C", 0.1667, 0.1667, 0.1192], ["C", 0.3333, 0.5, 0.1192], ["C", 0.5, 0.8333, 0.1192], ["C", 0.5, 0.3333, 0.1192], ["C", 0.6667, 0.6667, 0.1192], ["C", 0.8333, 0.0, 0.1192], ["C", 0.6667, 0.1667, 0.1192], ["C", 0.8333, 0.5, 0.1192], ["C", 0.0, 0.8333, 0.1192], ["C", 0.0, 0.3333, 0.1192], ["Si", 0.1667, 0.6667, 0.1589], ["Si", 0.3333, 0.0, 0.1589], ["Si", 0.1667, 0.1667, 0.1589], ["Si", 0.3333, 0.5, 0.1589], ["Si", 0.5, 0.8333, 0.1589], ["Si", 0.5, 0.3333, 0.1589], ["Si", 0.6667, 0.6667, 0.1589], ["Si", 0.8333, 0.0, 0.1589], ["Si", 0.6667, 0.1667, 0.1589], ["Si", 0.8333, 0.5, 0.1589], ["Si", 0.0, 0.8333, 0.1589], ["Si", 0.0, 0.3333, 0.1589], ["C", 1.0, 0.5, 0.172], ["C", 0.1667, 0.8333, 0.172], ["C", 0.0, 0.0, 0.172], ["C", 0.1667, 0.3333, 0.172], ["C", 0.3333, 0.6667, 0.172], ["C", 0.3333, 0.1667, 0.172], ["C", 0.5, 0.5, 0.172], ["C", 0.6667, 0.8333, 0.172], ["C", 0.5, 1.0, 0.172], ["C", 0.6667, 0.3333, 0.172], ["C", 0.8333, 0.6667, 0.172], ["C", 0.8333, 0.1667, 0.172], ["Si", 1.0, 0.5, 0.2119], ["Si", 0.1667, 0.8333, 0.2119], ["Si", 0.0, 0.0, 0.2119], ["Si", 0.1667, 0.3333, 0.2119], ["Si", 0.3333, 0.6667, 0.2119], ["Si", 0.3333, 0.1667, 0.2119], ["Si", 0.5, 0.5, 0.2119], ["Si", 0.6667, 0.8333, 0.2119], ["Si", 0.5, 1.0, 0.2119], ["Si", 0.6667, 0.3333, 0.2119], ["Si", 0.8333, 0.6667, 0.2119], ["Si", 0.8333, 0.1667, 0.2119], ["C", 0.1667, 0.6667, 0.2251], ["C", 0.3333, 0.0, 0.2251], ["C", 0.1667, 0.1667, 0.2251], ["C", 0.3333, 0.5, 0.2251], ["C", 0.5, 0.8333, 0.2251], ["C", 0.5, 0.3333, 0.2251], ["C", 0.6667, 0.6667, 0.2251], ["C", 0.8333, 0.0, 0.2251], ["C", 0.6667, 0.1667, 0.2251], ["C", 0.8333, 0.5, 0.2251], ["C", 0.0, 0.8333, 0.2251], ["C", 0.0, 0.3333, 0.2251], ["H", 0.1667, 0.6667, 0.2477], ["H", 0.3333, 0.0, 0.2477], ["H", 0.1667, 0.1667, 0.2477], ["H", 0.3333, 0.5, 0.2477], ["H", 0.5, 0.8333, 0.2477], ["H", 0.5, 0.3333, 0.2477], ["H", 0.6667, 0.6667, 0.2477], ["H", 0.8333, 0.0, 0.2477], ["H", 0.6667, 0.1667, 0.2477], ["H", 0.8333, 0.5, 0.2477], ["H", 0.0, 0.8333, 0.2477], ["H", 0.0, 0.3333, 0.2477], ["O", 0.1568, 0.8198, 0.6119], ["In", 0.0266, 0.3572, 0.6426], ["O", 0.7329, 0.4883, 0.7191], ["O", 0.0483, 0.9148, 0.8582], ["O", 0.1237, 0.2909, 0.6727], ["O", 0.7865, 0.4657, 0.6567], ["O", 0.6011, 0.0357, 0.7969], ["O", 0.8277, 0.6714, 0.6113], ["O", 0.2164, 0.1338, 0.7147], ["O", 0.6106, 0.3544, 0.7929], ["O", 0.1951, 0.5261, 0.8393], ["O", 0.6163, 0.0846, 0.9072], ["O", 0.0408, 0.5809, 0.724], ["Ca", 0.8427, 0.8332, 0.935], ["In", 0.1724, 0.7764, 0.7531], ["In", 0.9709, 0.6915, 0.873], ["O", 0.231, 0.5383, 0.9163], ["O", 0.5136, 0.0047, 0.611], ["In", 0.4042, 0.1372, 0.6964], ["O", 0.6252, 0.6469, 0.6584], ["O", 0.1624, 0.325, 0.9638], ["In", 0.1706, 0.1524, 0.9386], ["O", 0.5062, 0.1851, 0.8561], ["O", 0.3414, 0.1542, 0.6108], ["In", 0.341, 0.9782, 0.6339], ["In", 0.5853, 0.392, 0.7501], ["In", 0.9978, 0.484, 0.82], ["In", 0.065, 0.8704, 0.8159], ["In", 0.978, 0.6446, 0.6376], ["O", 0.8264, 0.7343, 0.8063], ["O", 0.9178, 0.8964, 0.7219], ["Ca", 0.2921, 0.9701, 0.8699], ["Ca", 0.7376, 0.693, 0.7006], ["O", 0.5089, 0.062, 0.6692], ["Ca", 0.6945, 0.2083, 0.6397], ["O", 0.4416, 0.3212, 0.6717], ["O", 0.3937, 0.3963, 0.75], ["In", 0.2368, 0.6775, 0.6951], ["O", 0.8513, 0.2593, 0.6776], ["Ca", 0.2005, 0.1874, 0.6406], ["O", 0.0009, 0.9998, 0.6131], ["In", 0.4347, 0.3183, 0.8784], ["O", 0.8369, 0.1691, 0.9644], ["Ca", 0.4622, 0.6219, 0.9365], ["O", 0.004, 0.9979, 0.9651], ["O", 0.1683, 0.7515, 0.8971], ["In", 0.8563, 0.8318, 0.7632], ["In", 0.605, 0.9468, 0.684], ["O", 0.1654, 0.8331, 0.9644], ["In", 0.0863, 0.92, 0.6971], ["O", 0.0808, 0.8899, 0.7712], ["In", 0.7813, 0.4951, 0.9342], ["In", 0.8273, 0.8453, 0.6384], ["O", 0.0097, 0.5027, 0.9644], ["In", 0.2486, 0.627, 0.8773], ["O", 0.4835, 0.4969, 0.6107], ["O", 0.3216, 0.67, 0.6106], ["O", 0.7905, 0.0275, 0.8523], ["O", 0.7903, 0.9521, 0.6711], ["Ca", 0.4859, 0.1672, 0.9356], ["In", 0.8679, 0.4453, 0.6947], ["O", 0.8321, 0.4831, 0.8471], ["O", 0.3822, 0.8053, 0.7616], ["In", 0.5076, 0.1499, 0.8137], ["Ca", 0.6877, 0.8775, 0.8155], ["O", 0.243, 0.8653, 0.7126], ["Ca", 0.324, 0.7636, 0.8124], ["O", 0.8313, 0.6604, 0.9649], ["O", 0.3288, 0.1667, 0.9662], ["O", 0.9925, 0.4916, 0.6112], ["O", 0.3369, 0.6803, 0.9657], ["O", 0.1752, 0.2623, 0.8023], ["In", 0.6963, 0.5277, 0.8218], ["O", 0.2983, 0.9774, 0.8153], ["O", 0.2927, 0.561, 0.7248], ["In", 0.1724, 0.6806, 0.9396], ["O", 0.0936, 0.7058, 0.8354], ["In", 0.6639, 0.9961, 0.9425], ["O", 0.2322, 0.0167, 0.6644], ["O", 0.1123, 0.5971, 0.7818], ["O", 0.1653, 0.3387, 0.6119], ["O", 0.6812, 0.0031, 0.7241], ["In", 0.476, 0.6718, 0.6349], ["Ca", 0.0301, 0.1153, 0.869], ["In", 0.0989, 0.4597, 0.7492], ["O", 0.6377, 0.8286, 0.9131], ["O", 0.4521, 0.639, 0.8024], ["Ca", 0.1984, 0.1649, 0.7614], ["O", 0.8794, 0.0004, 0.7886], ["Ca", 0.308, 0.3727, 0.702], ["O", 0.9385, 0.7735, 0.6674], ["In", 0.324, 0.4348, 0.8267], ["O", 0.8511, 0.1862, 0.6128], ["O", 0.4203, 0.8199, 0.8592], ["In", 0.9599, 0.217, 0.7948], ["In", 0.0066, 0.333, 0.9352], ["O", 0.0235, 0.2467, 0.7489], ["O", 0.0042, 0.154, 0.9148], ["O", 0.9043, 0.4181, 0.9113], ["In", 0.553, 0.0157, 0.7539], ["O", 0.8504, 0.6739, 0.9065], ["O", 0.4248, 0.7514, 0.6718], ["In", 0.5981, 0.4499, 0.6416], ["O", 0.6006, 0.3692, 0.9068], ["O", 0.5256, 0.4881, 0.8462], ["Ca", 0.9273, 0.1252, 0.7047], ["O", 0.5015, 0.0023, 0.9656], ["In", 0.6195, 0.9354, 0.8789], ["Ca", 0.7276, 0.2915, 0.8798], ["O", 0.6594, 0.8295, 0.6112], ["O", 0.2916, 0.1276, 0.9055], ["O", 0.5056, 0.495, 0.965], ["O", 0.6483, 0.3376, 0.61], ["O", 0.4972, 0.1668, 0.7382], ["O", 0.6714, 0.3305, 0.9647], ["O", 0.6541, 0.6736, 0.7483], ["In", 0.4458, 0.6203, 0.759], ["O", 0.6679, 0.8294, 0.9664], ["O", 0.2506, 0.3125, 0.8644], ["O", 0.0772, 0.5623, 0.6658]]}, "definitions": "The barrier for holes is the channel's valence edge less the insulator's, and that for electrons is the insulator's conduction edge less the channel's. By our own rule, the glass's valence edge passes over one filled level for every 20 anions, which in oxides usually puts it 0.2 to 0.7 eV under the highest, and with nitrogen can put it further. Its conduction edge passes over up to as many empty levels that are spread over fewer than ten atoms.", "notes_on_the_results": {"why_null": "Most of this design's stacks have no gap, so charge can cross their interfaces and pin the line-up. The mean barriers are left null, as are those of each stack with no gap."}, "run_times": ["r²SCAN and HSE06 on the channel's crystal (8 atoms): 8 s on 16 vCPUs (Intel Xeon).", "melt, quench and vibrations of the glass with PET-MAD, 6 runs (115 atoms): 1,705 to 2,673 s each on 4 vCPUs (AMD EPYC).", "r²SCAN relaxation of the glass in the DFT code, 6 runs (115 atoms): 156 to 568 s each on 16 vCPUs (Intel Xeon).", "levels of the glass in the DFT code, once with HSE06 and twice with dielectric-dependent PBE0, 6 runs (115 atoms): 497 to 1,709 s each on 16 vCPUs (Intel Xeon).", "melt and quench of the insulator on the channel with PET-MAD, 10 runs (288 atoms): 1,103 to 1,946 s each on 16 vCPUs (AMD EPYC).", "r²SCAN relaxation of the stack in the DFT code, 10 runs (384 atoms): 198 to 537 s each on 16 vCPUs (AMD EPYC, Intel Xeon)."]}